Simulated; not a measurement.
{"formula": "InP", "space_group": "F-43m", "property": "an insulator's quasiparticle gap, with spin–orbit coupling", "method": {"name": "G₀W₀ with spin–orbit coupling, starting from the crystal as relaxed in r²SCAN+rVV10", "program": "dft", "run_in": "G₀W₀ with spin–orbit coupling", "as_run": ["G₀W₀ from r²SCAN, by the DFT code, on the structure that r²SCAN+rVV10 relaxed in the DFT code, with the screening's full dependence on frequency and without phonons. Each band edge is then moved as spin–orbit coupling moves it in r²SCAN."], "by_quantity": ["band gap, least direct gap: G₀W₀ from r²SCAN, plus r²SCAN's shift by spin–orbit coupling"], "in_general": "One step of many-body perturbation theory corrects the band edges, usually r²SCAN's. With elements beyond Ni, each then moves as spin–orbit coupling moves it in r²SCAN. Excitons and phonons are left out. On 23 heavy-atom crystals it missed measured gaps by 0.2 eV on average and 0.9 at worst, mostly too wide. Beyond those, CsF's was 0.8 too narrow. Copper's filled d levels make gaps about 1 eV too narrow, probably partly because our basis is incomplete. The DFT code calculates the quasiparticle levels, and r²SCAN's with and without the coupling. Our own scripts extrapolate the first in plane waves and k-points, interpolate them onto the crystal's denser bands, and add the coupling's effect.", "caveats": ["No parameter was fitted to measurement, but r²SCAN is G₀W₀'s usual start here because it came nearest to measured gaps in tests, which may have included this crystal."]}, "notes": ["G₀W₀ from r²SCAN, by the DFT code, on the structure that r²SCAN+rVV10 relaxed in the DFT code, with the screening's full dependence on frequency and without phonons. Each band edge is then moved as spin–orbit coupling moves it in r²SCAN."], "structure": {"cell": {"a": 5.886}, "sites": [["In", "4a", 0, 0, 0], ["P", "4c", 0.25, 0.25, 0.25]], "relaxed_in": "r²SCAN+rVV10", "starting_structure": "a measured one from the Crystallography Open Database"}, "values": {"band_gap_by_G₀W₀_plus_r²SCAN's_shift_by_spin–orbit_coupling_in_eV": 1.42, "least_direct_gap_by_G₀W₀_plus_r²SCAN's_shift_by_spin–orbit_coupling_in_eV": 1.42, "excess_of_the_least_direct_gap_over_the_band_gap_by_G₀W₀_plus_r²SCAN's_shift_by_spin–orbit_coupling_in_eV": 0}, "notes_on_the_results": {"notes": ["Band gap in G₀W₀, with spin–orbit coupling: 1.42 eV, direct, at Γ. Without the coupling the band gap is 1.45 eV. The steps and the error that follow are of that gap.", "In r²SCAN without rVV10, G₀W₀'s two edge states lie 1.09 eV apart. With bare exact exchange in place of r²SCAN's exchange and correlation they would lie 6.1 eV apart, so screening takes back 4.6 eV. The quasiparticles' weights Z are 0.76 at the top and 0.79 at the bottom.", "Convergence: 343 k-points, with the screening and the empty bands cut off at 100 eV, give an unconverged 1.42 eV. Extrapolating the mesh, from 125 and 343 points, changes that by +0.03 eV. Extrapolating the basis, by runs with harder PAW files and cutoffs of up to 600 eV on a coarser mesh, changes it by 0.00 eV. The numerical error is about ±0.06 eV, mostly from the basis."], "on_the_method": {"caveats": ["The numerical error is about ±0.06 eV, mostly from the basis."], "uncertainty_of_the_calculation": {"band gap": "0.06 eV"}}}, "run_times": {"this_calculation": ["G₀W₀@r²SCAN quasiparticle energies with their ground state, 6 runs (2 atoms): from 2 s (2×2×2 k-mesh, 125 bands, 100 eV screening cutoff) to 2.4 min (2×2×2 k-mesh, 1,714 bands, 600 eV screening cutoff) on 4 vCPUs (Intel Xeon), summing to 4.8 min.", "r²SCAN+rVV10 single point with band energies, 2 runs (2 atoms, 6×6×6 k-mesh): 2 s (bands at 1 k-point) and 3 s (bands at 28 k-points) on 4 vCPUs (Intel Xeon).", "r²SCAN single point, 2 runs (2 atoms): 1 s (6×6×6 k-mesh) and 2 s (9×9×9 k-mesh) on 4 vCPUs (Intel Xeon).", "r²SCAN single point with band energies, 3 runs (2 atoms, 6×6×6 k-mesh): from 1 s (bands at 1 k-point) to 3 s (bands at 8 k-points) on 4 vCPUs (Intel Xeon), summing to 6 s.", "r²SCAN+SOC single point with band energies (2 atoms, 6×6×6 k-mesh, with a search for the band edges over many further k-points): 6 s on 4 vCPUs (Intel Xeon).", "Together these used 20 vCPU-minutes."]}}